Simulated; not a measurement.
{"formula": "C5H6N2O4", "space_group": "P-1", "property": "band gap", "method": {"name": "HSE06, without phonons or spin–orbit coupling, but for the values that name the coupling", "program": "dft", "known_error": "In our tests on crystals of molecules or rare-gas atoms, HSE06's gap was 2 to 4.6 eV narrower than our G₀W₀'s and 3.8 narrower than one measured band gap, though 0.3 above one edge of absorption."}, "notes": ["Coordinates of k are in the reciprocal axes of the conventional cell."], "caution": "The crystal's structure or ground state is in some doubt; see the notes after the results.", "values": {"band_gap_eV": 4.89, "gap_type": "indirect", "valence_top_at": "zone-boundary point k = (0.5, −0.5, 0)", "conduction_bottom_at": "zone-boundary point k = (0, 0.5, −0.5)", "least_direct_gap_eV": 4.93, "least_direct_gap_at": "zone-boundary point k = (0, 0.5, −0.5)", "band_gap_with_spin_orbit_eV": 4.89}, "structure": {"cell": {"a": 3.505, "b": 9.761, "c": 10.253, "alpha": 117.59, "beta": 93.87, "gamma": 94.75}, "sites": [["C", "2i", -0.0181, 0.2541, 0.1658], ["C", "2i", 0.1078, 0.5069, 0.3213], ["C", "2i", 0.1543, 0.361, 0.3073], ["C", "2i", 0.2884, 0.177, 0.7443], ["C", "2i", 0.4371, 0.0296, 0.7382], ["H", "2i", 0.0478, 0.8711, 0.8915], ["H", "2i", 0.192, 0.4314, 0.8322], ["H", "2i", 0.1937, 0.6235, 0.4105], ["H", "2i", 0.1658, 0.9164, 0.5418], ["H", "2i", 0.314, 0.7042, 1.0025], ["H", "2i", 0.2967, 0.3333, 0.3868], ["O", "2i", 0.0713, 0.1618, 0.6363], ["O", "2i", 0.3277, 0.8992, 0.6145], ["O", "2i", 0.3584, 0.9658, 0.1593], ["O", "2i", 0.3993, 0.3023, 0.8616], ["N", "2i", 0.081, 0.5136, 0.8055], ["N", "2i", 0.1574, 0.6664, 0.8989]], "relaxed_in": "r²SCAN+rVV10", "starting_structure": "a measured one from the Crystallography Open Database"}, "ground_state": {"method": "r²SCAN+rVV10", "program": "dft", "energy_above_hull_meV_per_atom": 210, "band_gap_eV": 3.54, "magnetic_order": "none"}, "notes_on_the_results": {"notes": ["Spin–orbit coupling doesn't change the gap in r²SCAN on this structure, and so is taken not to change HSE06's.", "The remaining notes are on the crystal's structure and ground state.", "Its volume ends 8% smaller and its cell's a ends 6% shorter than in the measured structure from which it began. The calculation leaves out thermal and zero-point expansion.", "Another structure of this formula, a measured one (COD 2014996) in space group Pnma, made of separate C₅H₆O₄N₂ molecules, lies 47 meV per atom below the crystal."]}, "run_times": {"this_property": ["HSE06 single point with band energies (34 atoms, 20 k-points, bands at 5 k-points): 16 s on 16 vCPUs (AMD EPYC).", "r²SCAN single point, 2 runs (34 atoms): 7 s (40 k-points) and 14 s (144 k-points) on 16 vCPUs (AMD EPYC).", "r²SCAN single point with band energies, 2 runs (34 atoms, 40 k-points): 8 s (bands at 129 k-points) and 11 s (bands at 59 k-points) on 16 vCPUs (AMD EPYC).", "r²SCAN+SOC single point with band energies (34 atoms, 40 k-points, with a search for the band edges over many further k-points): 14 s on 16 vCPUs (AMD EPYC).", "Together these used 19 vCPU-minutes.", "Of these, the runs added for a study of the band edges with spin–orbit coupling (methods run: r²SCAN, r²SCAN+SOC) used 14 vCPU-minutes.", "A calculation may also rest on runs that weren't added for it."]}}